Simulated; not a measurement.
{"formula": "Si2As2O7", "space_group": "P-1", "property": "electric field gradients and quadrupole couplings", "method": {"name": "r²SCAN+rVV10", "program": "dft", "known_error": "In our tests on 74 crystals, 83 quadrupole couplings of various elements lay typically 10% from the measured ones, and within 25% four times in five, though small ones can be far off."}, "notes": ["The gradients are for atoms at rest. Vzz is the tensor's principal value of largest size. A coupling is the size of eQVzz/h, for the isotope's tabulated quadrupole moment Q (Stone, IAEA, INDC(NDS)-0833, 2021). A site's number counts its element's sites in the structure's order.", "The remaining notes are on the crystal's structure and ground state.", "The gap in r²SCAN+rVV10 is typically 20 to 30% too narrow, by our tests."], "caution": "The crystal's structure or ground state is in some doubt; see the notes after the results.", "values": {"sites": {"Si1": {"Vzz_1e21_V_per_m2": 0.64, "asymmetry": 0.48}, "Si2": {"Vzz_1e21_V_per_m2": -0.49, "asymmetry": 0.24}, "Si3": {"Vzz_1e21_V_per_m2": 1.13, "asymmetry": 0.31}, "Si4": {"Vzz_1e21_V_per_m2": 1.87, "asymmetry": 0.07}, "As1": {"Vzz_1e21_V_per_m2": -29.1, "asymmetry": 0.06, "Vzz_axis": "at 58° to its shortest bond (to O)", "isotope": "75As", "quadrupole_coupling_size_MHz": 219, "highest_NQR_line_MHz": 110}, "As2": {"Vzz_1e21_V_per_m2": -27.5, "asymmetry": 0.1, "Vzz_axis": "at 58° to its shortest bond (to O)", "isotope": "75As", "quadrupole_coupling_size_MHz": 207, "highest_NQR_line_MHz": 104}, "As3": {"Vzz_1e21_V_per_m2": -30.0, "asymmetry": 0.03, "Vzz_axis": "at 65° to its shortest bond (to O)", "isotope": "75As", "quadrupole_coupling_size_MHz": 226, "highest_NQR_line_MHz": 113}, "As4": {"Vzz_1e21_V_per_m2": -29.4, "asymmetry": 0.16, "Vzz_axis": "at 60° to its shortest bond (to O)", "isotope": "75As", "quadrupole_coupling_size_MHz": 221, "highest_NQR_line_MHz": 111}, "O1": {"Vzz_1e21_V_per_m2": 11.0, "asymmetry": 0.29, "isotope": "17O", "quadrupole_coupling_size_MHz": 6.81, "highest_NQR_line_MHz": 2.01}, "O2": {"Vzz_1e21_V_per_m2": 11.1, "asymmetry": 0.24, "isotope": "17O", "quadrupole_coupling_size_MHz": 6.85, "highest_NQR_line_MHz": 2.03}, "O3": {"Vzz_1e21_V_per_m2": 11.2, "asymmetry": 0.19, "isotope": "17O", "quadrupole_coupling_size_MHz": 6.92, "highest_NQR_line_MHz": 2.06}, "O4": {"Vzz_1e21_V_per_m2": 10.7, "asymmetry": 0.25, "isotope": "17O", "quadrupole_coupling_size_MHz": 6.64, "highest_NQR_line_MHz": 1.97}, "O5": {"Vzz_1e21_V_per_m2": 11.2, "asymmetry": 0.21, "isotope": "17O", "quadrupole_coupling_size_MHz": 6.91, "highest_NQR_line_MHz": 2.05}, "O6": {"Vzz_1e21_V_per_m2": 11.9, "asymmetry": 0.04, "isotope": "17O", "quadrupole_coupling_size_MHz": 7.36, "highest_NQR_line_MHz": 2.21}, "O7": {"Vzz_1e21_V_per_m2": 10.2, "asymmetry": 0.37, "isotope": "17O", "quadrupole_coupling_size_MHz": 6.31, "highest_NQR_line_MHz": 1.84}, "O8": {"Vzz_1e21_V_per_m2": 9.69, "asymmetry": 0.55, "isotope": "17O", "quadrupole_coupling_size_MHz": 6.0, "highest_NQR_line_MHz": 1.71}, "O9": {"Vzz_1e21_V_per_m2": 9.44, "asymmetry": 0.11, "isotope": "17O", "quadrupole_coupling_size_MHz": 5.85, "highest_NQR_line_MHz": 1.75}, "O10": {"Vzz_1e21_V_per_m2": 7.76, "asymmetry": 0.4, "isotope": "17O", "quadrupole_coupling_size_MHz": 4.8, "highest_NQR_line_MHz": 1.4}, "O11": {"Vzz_1e21_V_per_m2": 10.4, "asymmetry": 0.34, "isotope": "17O", "quadrupole_coupling_size_MHz": 6.43, "highest_NQR_line_MHz": 1.89}, "O12": {"Vzz_1e21_V_per_m2": 10.6, "asymmetry": 0.3, "isotope": "17O", "quadrupole_coupling_size_MHz": 6.54, "highest_NQR_line_MHz": 1.93}, "O13": {"Vzz_1e21_V_per_m2": 11.2, "asymmetry": 0.28, "isotope": "17O", "quadrupole_coupling_size_MHz": 6.92, "highest_NQR_line_MHz": 2.05}, "O14": {"Vzz_1e21_V_per_m2": 10.5, "asymmetry": 0.42, "isotope": "17O", "quadrupole_coupling_size_MHz": 6.52, "highest_NQR_line_MHz": 1.9}}}, "structure": {"cell": {"a": 7.091, "b": 7.02, "c": 12.782, "alpha": 90.11, "beta": 81.1, "gamma": 87.84}, "sites": [["Si", "2i", 0.018, 0.2951, 0.1278], ["Si", "2i", 0.243, 0.158, 0.3832], ["Si", "2i", 0.3636, 0.2855, 0.5977], ["Si", "2i", 0.4081, 0.1748, 0.8114], ["As", "2i", 0.0057, 0.7516, 0.1119], ["As", "2i", 0.1946, 0.7168, 0.6342], ["As", "2i", 0.2403, 0.6908, 0.3345], ["As", "2i", 0.44, 0.247, 0.1522], ["O", "2i", 0.0706, 0.7783, 0.9743], ["O", "2i", 0.0472, 0.2867, 0.3904], ["O", "2i", 0.089, 0.5119, 0.1181], ["O", "2i", 0.1532, 0.7352, 0.7746], ["O", "2i", 0.2135, 0.4623, 0.629], ["O", "2i", 0.1997, 0.9388, 0.3601], ["O", "2i", 0.2063, 0.1648, 0.1434], ["O", "2i", 0.2421, 0.2988, 0.8873], ["O", "2i", 0.3212, 0.1719, 0.4952], ["O", "2i", 0.34, 0.1368, 0.6967], ["O", "2i", 0.4, 0.7013, 0.2117], ["O", "2i", 0.4072, 0.2465, 0.2947], ["O", "2i", 0.4455, 0.9795, 0.8716], ["O", "2i", 0.4159, 0.6448, 0.4196]], "relaxed_in": "r²SCAN+rVV10", "starting_structure": "a calculated one from the Alexandria database"}, "ground_state": {"method": "r²SCAN+rVV10", "program": "dft", "energy_above_hull_meV_per_atom": 56, "magnetic_order": "none"}, "notes_on_the_results": {"notes": ["By Löwdin's projections, As1's p orbital along the axis of Vzz holds 0.98 electrons, and the two across it 0.54 each on average; As3's p orbital along the axis of Vzz holds 0.97 electrons, and the two across it 0.53 each on average; As4's p orbital along the axis of Vzz holds 0.97 electrons, and the two across it 0.52 each on average. These counts move charge from anions to cations, so they compare only between sites with like neighbours, and to about 0.03 electron. In our tests such counts followed large changes of a gradient, but not always those of about 10%.", "The remaining notes are on the crystal's structure and ground state.", "The crystal's relaxation moved far from the starting structure."]}, "run_times": {"this_property": ["r²SCAN+rVV10 single point with electric field gradients (44 atoms, 72 k-points): 22 s on 16 vCPUs (AMD EPYC).", "r²SCAN+rVV10 single point (44 atoms, 72 k-points): 30 s on 16 vCPUs (AMD EPYC).", "Together these used 14 vCPU-minutes."]}}